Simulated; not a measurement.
{"molecule": "aniline", "what": "How aniline ionises, takes up an electron and breaks into ions, in the gas", "formula": "C6H7N", "smiles": "Nc1ccccc1", "about": "Each species is calculated as one molecule in vacuum, in its lowest form found. Molecules are chosen to fill series, and some have never been made.", "series": ["The ions of the benzenes PhX, in the gas", "The ions of the anilines 4-XC6H4NH2, in the gas", "The ions of the primary amines RNH2, in the gas", "Ions by the loss of H from the benzenes PhX, in the gas", "Ions by the loss of H from the anilines 4-XC6H4NH2, in the gas", "Ions by the loss of H from the primary amines RNH2, in the gas", "Ions by the loss of all but Ph from the benzenes PhX, in the gas", "Ions by the loss of NH2 from the anilines 4-XC6H4NH2, in the gas", "Ions by the loss of NH2 from the primary amines RNH2, in the gas"], "method": {"program": "PySCF 2.15.1, with density fitting. Our own code converges most of its orbitals, by direct minimisation, moves the atoms, and does some of its sums in a faster order.", "structures": "Relaxed in ωB97X-D3(BJ) and def2-TZVP (def2-SVP on C and H past 12 atoms), with core potentials beyond Kr, and with diffuse s and p functions for an anion. Differences of its forces gave the harmonic vibrations. Hirshfeld's charges and spins rest on spherical, spin-restricted Hartree–Fock atoms in their ground configurations, with fractional fillings.", "search": "A neutral's shapes, conformers and spins were searched with the learned potential OrbMol-v2, and then with DFT. Each ion was relaxed in its likely spins, first in def2-SVP, from the neutral's structure, from forms that the potential proposed and, with up to 8 atoms, from stretched and bent ones. It's the lowest form that any start reached, even if its bonds changed. Other isomers weren't searched for, and may lie lower.", "energies": "Differences of single points on those structures, with all electrons and scalar relativity (X2C), in x2c-TZVPPall with diffuse s, p and d functions (on H, x2c-TZVPall with a diffuse s). Each electronic state is the lowest found in ωB97X-D3(BJ), and the other methods start from it. Open shells are unrestricted, and so is a singlet where that was found to lower it. The main method is ωB97M-V, whose VV10 term is added after convergence, and B2GP-PLYP is a double hybrid. Each species has the spin that is lowest in ωB97M-V, unless all three other functionals put another lower. PBE0, and r²SCAN more so, tend to spread a hole or an extra electron too widely, which makes such ions too stable. An anion counts only if it holds its electron, in ωB97M-V and at its own structure, since the energy of one that doesn't depends on the basis.", "CCSD(T)": "On BHandHLYP's determinant of the same state, in x2c-QZVPPall with diffuse s to f functions (on H, x2c-TZVPPall with diffuse s and p). The empty orbitals are cut to the natural ones with fillings over about 10⁻⁴, and MP2 adds the rest. The valence is correlated, with the outer core of groups 1 to 12 and the filled d shell of groups 13 and 14. It isn't extrapolated to a complete basis.", "shared_terms": "Every method's value includes the same spin–orbit shift, from two-component X2C with Boettger's screening, in a split-valence basis, with 30% exact and 70% non-collinear Slater exchange, whose spin part is scaled where a transition metal's spin would otherwise change. In tests that scaling itself lowered a state by up to 0.14 eV (2% of an ionisation energy), and which states had it isn't recorded. The shift can also miss much of a degenerate level's lowering, which matters most in small radicals of heavy metals. Adiabatic values and thresholds are for 0 K, with the same unscaled zero-point energies. Vertical ones have none. An affinity is positive where the anion lies below the neutral.", "neutrals_whose_search_was_refined_in_PBE0-D3(BJ)_in_dft": ["Ph", "NH2"]}, "checks_against_measurements": ["On 58 measured vertical ionisation energies of main-group molecules (all closed-shell, and mostly halides, hydrides and organics), ωB97M-V is off by a mean of 0.14 eV (1.3%), which passes the limit of 3% that was set beforehand, as do its trends. Its mean signed error is -0.7%, and its largest is 0.64 eV. Its differences between related molecules are 8% off, and 123 of the 123 that are clearly not zero have the right sign. The other methods' mean errors are PBE0-D3(BJ) 2.6% on 58, r²SCAN-D4 3.9% on 58, B2GP-PLYP-D3(BJ) 1.5% on 58, CCSD(T) 0.8% on 57.", "On 34 measured adiabatic ionisation energies of main-group molecules (mostly small hydrides, halides and alkyls, and none of Ga, In, Sn or Zn), ωB97M-V is off by a mean of 0.16 eV (1.6%), which passes the limit of 3% that was set beforehand, as do its trends. Its mean signed error is -1.5%, and its largest is 0.49 eV. Its differences between related molecules are 6% off, and 62 of the 63 that are clearly not zero have the right sign. The other methods' mean errors are PBE0-D3(BJ) 2.0% on 52, r²SCAN-D4 2.6% on 52, B2GP-PLYP-D3(BJ) 1.4% on 52, CCSD(T) 0.7% on 52. Cases that ωB97M-V was probably fitted to don't count for it.", "On 16 measured thresholds of dissociative ionisation (of halomethanes, three hydrides and three carbonyls), ωB97M-V is off by a mean of 0.25 eV (2.1%), which passes the limit of 3% that was set beforehand, as do its trends. Its mean signed error is -2.1%, and its largest is 0.86 eV. Its differences between related molecules are 8% off, and 20 of the 21 that are clearly not zero have the right sign. The other methods' mean errors are PBE0-D3(BJ) 0.8% on 16, r²SCAN-D4 2.1% on 16, B2GP-PLYP-D3(BJ) 4.0% on 16, CCSD(T) 1.0% on 14.", "Vertical affinities and the other thresholds have no check of their own."], "check_of_the_search": "120 of these molecules, of up to 25 atoms, were drawn at random and calculated again from other starts, with twice the search. Of 63 main-group ones, 59 kept their ionisation energies and adiabatic affinity within 0.05 eV (about 0.5% of an ionisation energy), and in 1 a value changed by over 0.2 eV or only one search found the ion. Of 57 with a transition metal, 54 kept their ionisation energies and adiabatic affinity within 0.05 eV (about 0.5% of an ionisation energy), and in none a value changed by over 0.2 eV or only one search found the ion.", "check_in_a_second_code": "Psi4 1.11 repeated ωB97M-V's single points for 56 small molecules drawn at random, from its own first guess and with no search for the electronic state. Of 99 adiabatic ionisation energies and affinities, 88 agree within 0.02 eV (about 0.2% of an ionisation energy, or 1% of an affinity), and 9 differ by over 0.1 eV. In 8 of those Psi4's total energies are the higher, as they would be if it stopped in a higher state. The median difference is 0.3 meV. ", "doubts": ["Some of these results are doubtful; see the notes after them."], "ionisation": {"vertical_ionisation_energy": {"eV": {"ωB97M-V": 7.92, "PBE0-D3(BJ)": 7.84, "r²SCAN-D4": 7.77, "B2GP-PLYP-D3(BJ)": 7.99, "CCSD(T)": 8.04}, "agreement": "They agree on its sign, and span 0.27 eV (3% of ωB97M-V's).", "of_which_eV": {"spin–orbit": 0.0}}, "adiabatic_ionisation_energy": {"eV": {"ωB97M-V": 7.58, "PBE0-D3(BJ)": 7.51, "r²SCAN-D4": 7.46, "B2GP-PLYP-D3(BJ)": 7.68, "CCSD(T)": 7.71}, "agreement": "They agree on its sign, and span 0.25 eV (3% of ωB97M-V's).", "of_which_eV": {"zero-point": 0.01, "spin–orbit": 0.0}}, "the_ion's_relaxation_from_the_neutral's_structure_in_ωB97M-V_eV": -0.36, "the_orbital_that_is_emptied_in_ωB97M-V": {"percent_on": {"C 2p": 69, "N 2p": 28}, "rms_radius_Å": 2.0, "without_that_electron_it_is_a": "doublet"}}, "attachment": {"notes": ["At the neutral's structure, aniline⁻ isn't bound in these calculations, so no vertical affinity is given.", "No form of aniline⁻ was found that holds its electron and lies less than 1 eV above aniline, in ωB97X-D3(BJ) and without zero-point energy."]}, "breaking": {"a_threshold_is": "The least energy that an electron has to bring, for two parts at rest in their lowest forms. An ion can appear later than that, since no barrier or rate of breaking is calculated, and attachment happens only at the molecule's resonances, which aren't calculated either. A negative threshold means that the step gives out energy. To break a bond into neutrals or an ion pair, an electron usually has to excite the molecule first, which can take several eV more than the energy given. Only the breaks that are listed were calculated, and another, such as one within a ligand or the loss of H2 or HX, may need less.", "breaks": [{"parts": [{"species": "C6H6N (SMILES [NH]c1ccccc1)", "spins": {"C6H6N (SMILES [NH]c1ccccc1)": "doublet", "C6H6N⁺ (from the SMILES [NH]c1ccccc1)": "singlet", "C6H6N⁻ (from the SMILES [NH]c1ccccc1)": "singlet"}, "in_ωB97M-V_eV": {"adiabatic ionisation energy": 7.96, "adiabatic electron affinity": 1.56}}, {"species": "H", "name": "hydrogen atom", "spins": {"H": "doublet", "H⁺": "singlet", "H⁻": "singlet"}, "in_ωB97M-V_eV": {"adiabatic ionisation energy": 13.45, "adiabatic electron affinity": 0.76}}], "thresholds": [{"bond dissociation energy at 0 K": "aniline → C6H6N (SMILES [NH]c1ccccc1) + H", "eV": {"ωB97M-V": 3.89, "PBE0-D3(BJ)": 3.78, "r²SCAN-D4": 3.7, "B2GP-PLYP-D3(BJ)": 3.99, "CCSD(T)": 3.88}, "agreement": "They agree on its sign, and span 0.29 eV (7% of ωB97M-V's).", "of_which_eV": {"zero-point": -0.37, "spin–orbit": 0.0}}, {"dissociative ionisation": "e⁻ + aniline → C6H6N⁺ (from the SMILES [NH]c1ccccc1) + H + 2 e⁻", "eV": {"ωB97M-V": 11.85, "PBE0-D3(BJ)": 11.87, "r²SCAN-D4": 11.85, "B2GP-PLYP-D3(BJ)": 11.77, "CCSD(T)": 11.84}, "agreement": "They agree on its sign, and span 0.10 eV (1% of ωB97M-V's).", "of_which_eV": {"zero-point": -0.32, "spin–orbit": 0.0}, "dissociation_energy_of_aniline⁺_into_these_in_ωB97M-V_eV": 4.27}, {"dissociative ionisation": "e⁻ + aniline → C6H6N (SMILES [NH]c1ccccc1) + H⁺ + 2 e⁻", "eV": {"ωB97M-V": 17.34, "PBE0-D3(BJ)": 17.42, "r²SCAN-D4": 17.31, "B2GP-PLYP-D3(BJ)": 17.57, "CCSD(T)": 17.48}, "agreement": "They agree on its sign, and span 0.26 eV (1% of ωB97M-V's).", "of_which_eV": {"zero-point": -0.37, "spin–orbit": 0.0}, "dissociation_energy_of_aniline⁺_into_these_in_ωB97M-V_eV": 9.77}, {"dissociative attachment": "e⁻ + aniline → C6H6N⁻ (from the SMILES [NH]c1ccccc1) + H", "eV": {"ωB97M-V": 2.33, "PBE0-D3(BJ)": 2.28, "r²SCAN-D4": 2.2, "B2GP-PLYP-D3(BJ)": 2.26, "CCSD(T)": 2.26}, "agreement": "They agree on its sign, and span 0.13 eV (6% of ωB97M-V's).", "of_which_eV": {"zero-point": -0.4, "spin–orbit": 0.0}}, {"dissociative attachment": "e⁻ + aniline → C6H6N (SMILES [NH]c1ccccc1) + H⁻", "eV": {"ωB97M-V": 3.13, "PBE0-D3(BJ)": 3.2, "r²SCAN-D4": 3.03, "B2GP-PLYP-D3(BJ)": 3.48, "CCSD(T)": 3.16}, "agreement": "They agree on its sign, and span 0.45 eV (14% of ωB97M-V's).", "of_which_eV": {"zero-point": -0.37, "spin–orbit": 0.0}}, {"ion pair": "e⁻ + aniline → C6H6N⁺ (from the SMILES [NH]c1ccccc1) + H⁻ + e⁻", "eV": {"ωB97M-V": 11.09, "PBE0-D3(BJ)": 11.28, "r²SCAN-D4": 11.17, "B2GP-PLYP-D3(BJ)": 11.26, "CCSD(T)": 11.12}, "agreement": "They agree on its sign, and span 0.19 eV (2% of ωB97M-V's).", "of_which_eV": {"zero-point": -0.32, "spin–orbit": 0.0}}]}, {"parts": [{"species": "Ph", "name": "phenyl radical", "spins": {"Ph": "doublet", "Ph⁺": "singlet", "Ph⁻": "singlet"}, "in_ωB97M-V_eV": {"adiabatic ionisation energy": 8.08, "adiabatic electron affinity": 1.12}}, {"species": "NH2", "name": "amino radical", "spins": {"NH2": "doublet", "NH2⁺": "triplet", "NH2⁻": "singlet"}, "in_ωB97M-V_eV": {"adiabatic ionisation energy": 11.11, "adiabatic electron affinity": 0.67}}], "thresholds": [{"bond dissociation energy at 0 K": "aniline → Ph + NH2", "eV": {"ωB97M-V": 4.48, "PBE0-D3(BJ)": 4.4, "r²SCAN-D4": 4.17, "B2GP-PLYP-D3(BJ)": 4.41, "CCSD(T)": 4.4}, "agreement": "They agree on its sign, and span 0.31 eV (7% of ωB97M-V's).", "of_which_eV": {"zero-point": -0.3, "spin–orbit": 0.0}}, {"dissociative ionisation": "e⁻ + aniline → Ph⁺ + NH2 + 2 e⁻", "eV": {"ωB97M-V": 12.56, "PBE0-D3(BJ)": 12.65, "r²SCAN-D4": 12.41, "B2GP-PLYP-D3(BJ)": 12.57, "CCSD(T)": 12.63}, "agreement": "They agree on its sign, and span 0.24 eV (2% of ωB97M-V's).", "of_which_eV": {"zero-point": -0.36, "spin–orbit": 0.0}, "dissociation_energy_of_aniline⁺_into_these_in_ωB97M-V_eV": 4.98}, {"dissociative ionisation": "e⁻ + aniline → Ph + NH2⁺ + 2 e⁻", "eV": {"ωB97M-V": 15.59, "PBE0-D3(BJ)": 15.49, "r²SCAN-D4": 15.25, "B2GP-PLYP-D3(BJ)": 15.49, "CCSD(T)": 15.52}, "agreement": "They agree on its sign, and span 0.34 eV (2% of ωB97M-V's).", "of_which_eV": {"zero-point": -0.36, "spin–orbit": 0.0}, "dissociation_energy_of_aniline⁺_into_these_in_ωB97M-V_eV": 8.01}, {"dissociative attachment": "e⁻ + aniline → Ph⁻ + NH2", "eV": {"ωB97M-V": 3.36, "PBE0-D3(BJ)": 3.48, "r²SCAN-D4": 3.31, "B2GP-PLYP-D3(BJ)": 3.35, "CCSD(T)": 3.28}, "agreement": "They agree on its sign, and span 0.20 eV (6% of ωB97M-V's).", "of_which_eV": {"zero-point": -0.37, "spin–orbit": 0.0}}, {"dissociative attachment": "e⁻ + aniline → Ph + NH2⁻", "eV": {"ωB97M-V": 3.81, "PBE0-D3(BJ)": 3.86, "r²SCAN-D4": 3.64, "B2GP-PLYP-D3(BJ)": 3.76, "CCSD(T)": 3.68}, "agreement": "They agree on its sign, and span 0.22 eV (6% of ωB97M-V's).", "of_which_eV": {"zero-point": -0.31, "spin–orbit": 0.0}}, {"ion pair": "e⁻ + aniline → Ph⁺ + NH2⁻ + e⁻", "eV": {"ωB97M-V": 11.89, "PBE0-D3(BJ)": 12.11, "r²SCAN-D4": 11.88, "B2GP-PLYP-D3(BJ)": 11.93, "CCSD(T)": 11.91}, "agreement": "They agree on its sign, and span 0.23 eV (2% of ωB97M-V's).", "of_which_eV": {"zero-point": -0.37, "spin–orbit": 0.0}}]}], "notes": ["In ωB97M-V the lowest dissociative ionisation here is e⁻ + aniline → C6H6N⁺ (from the SMILES [NH]c1ccccc1) + H + 2 e⁻, at 11.85 eV. It's the lowest in the other methods too.", "In ωB97M-V the lowest dissociative attachment here is e⁻ + aniline → C6H6N⁻ (from the SMILES [NH]c1ccccc1) + H, at 2.33 eV. It's the lowest in the other methods too."]}, "structures": [{"species": "aniline", "spin": "singlet", "starts_relaxed": {"by the learned potential": 24, "by DFT": 1}, "in_ωB97X-D3(BJ)": {"parts": [{"part": "NH2", "count": 1, "distances_Å": {"N–H": [1.008, 1.008]}, "Hirshfeld_charge_e": 0.04}, {"part": "C", "count": 1, "distances_Å": {"N–C": 1.399}, "Hirshfeld_charge_e": 0.03}, {"part": "CH", "count": 2, "distances_Å": {"C–C": 1.404, "C–H": 1.095}, "Hirshfeld_charge_e": -0.03}, {"part": "CH", "count": 2, "distances_Å": {"C–C": 1.394, "C–H": 1.094}, "Hirshfeld_charge_e": 0.0}, {"part": "CH", "count": 1, "distances_Å": {"C–C": [1.394, 1.404], "C–H": 1.095}, "Hirshfeld_charge_e": -0.03}], "zero_point_energy_eV": 3.22, "atoms_Å": "N 0.000 0.000 0.000; C -1.374 0.139 -0.227; C -2.226 -0.975 -0.155; C -3.600 -0.824 -0.331; C -4.154 0.433 -0.581; C -3.308 1.542 -0.652; C -1.933 1.402 -0.478; H 0.575 0.725 -0.400; H 0.373 -0.920 -0.176; H -1.802 -1.964 0.046; H -4.246 -1.705 -0.271; H -5.233 0.547 -0.719; H -3.724 2.535 -0.848; H -1.279 2.278 -0.531"}}, {"species": "aniline⁺", "spin": "doublet", "⟨S²⟩_in_ωB97M-V": 0.78, "starts_relaxed": {"by the learned potential": 34, "by DFT": 2}, "in_ωB97X-D3(BJ)": {"parts": [{"part": "NH2", "count": 1, "distances_Å": {"N–H": [1.012, 1.012]}, "Hirshfeld_charge_e": 0.35, "Hirshfeld_spin": 0.3}, {"part": "C", "count": 1, "distances_Å": {"N–C": 1.327}, "Hirshfeld_charge_e": 0.12, "Hirshfeld_spin": 0.12}, {"part": "CH", "count": 1, "distances_Å": {"C–C": 1.439, "C–H": 1.094}, "Hirshfeld_charge_e": 0.09, "Hirshfeld_spin": 0.17}, {"part": "CH", "count": 1, "distances_Å": {"C–C": 1.373, "C–H": 1.093}, "Hirshfeld_charge_e": 0.1, "Hirshfeld_spin": -0.03}, {"part": "CH", "count": 1, "distances_Å": {"C–C": 1.416, "C–H": 1.094}, "Hirshfeld_charge_e": 0.15, "Hirshfeld_spin": 0.31}, {"part": "CH", "count": 1, "distances_Å": {"C–C": 1.416, "C–H": 1.093}, "Hirshfeld_charge_e": 0.1, "Hirshfeld_spin": -0.03}, {"part": "CH", "count": 1, "distances_Å": {"C–C": [1.373, 1.439], "C–H": 1.094}, "Hirshfeld_charge_e": 0.09, "Hirshfeld_spin": 0.17}], "zero_point_energy_eV": 3.231, "atoms_Å": "N 0.000 0.000 0.000; C -1.314 0.142 -0.117; C -2.173 -1.008 -0.015; C -3.531 -0.847 -0.139; C -4.076 0.441 -0.363; C -3.239 1.579 -0.465; C -1.878 1.446 -0.346; H 0.625 0.794 -0.069; H 0.421 -0.907 0.162; H -1.732 -1.994 0.159; H -4.195 -1.711 -0.064; H -5.159 0.558 -0.459; H -3.681 2.563 -0.639; H -1.215 2.312 -0.421"}}], "notes_on_the_results": {"doubts": ["In the reference determinant of B2GP-PLYP-D3(BJ), C6H6N (SMILES [NH]c1ccccc1) is a mixture of spins (⟨S²⟩ is 0.98, against 0.75 for a pure doublet), which makes B2GP-PLYP-D3(BJ) less sure."]}, "run_times": ["search over shapes, conformers and spins, with the learned potential OrbMol-v2, 2 runs (13 to 14 atoms): 24 to 40 s each on 4 vCPUs (AMD EPYC).", "ωB97X-D3(BJ) relaxations of a neutral species, with its vibrations, and its single points in four functionals and with spin–orbit coupling, and its ions at that structure, its Hartree–Fock orbitals and its dipole in small fields, in PySCF, 2 runs (13 to 14 atoms): 294 to 427 s each on 8 vCPUs (AMD EPYC).", "CCSD(T) in a quadruple-zeta basis, in PySCF, 9 runs (13 to 14 atoms): 129 to 1,217 s each on 16 vCPUs (AMD EPYC, Intel Xeon).", "search over the ions' shapes, conformers and spins, with the learned potential OrbMol-v2, 4 runs (3 to 14 atoms): 16 to 83 s each on 4 vCPUs (AMD EPYC).", "ωB97X-D3(BJ) relaxations of a cation, with its vibrations, and its single points in four functionals and with spin–orbit coupling, in PySCF, 2 runs (13 to 14 atoms): 302 to 320 s each on 8 vCPUs (AMD EPYC).", "ωB97X-D3(BJ) relaxations of an anion, in PySCF (14 atoms): 76 s on 8 vCPUs (AMD EPYC).", "ωB97X-D3(BJ) relaxations of an anion, with its vibrations, and its single points in four functionals and with spin–orbit coupling, in PySCF (13 atoms): 304 s on 8 vCPUs (AMD EPYC).", "ωB97X-D3(BJ) relaxations of a neutral species, with its vibrations, and its single points in four functionals and with spin–orbit coupling, and its ions at that structure, its Hartree–Fock orbitals and its dipole in small fields, in PySCF, 3 runs (1 to 11 atoms): 6 to 1,164 s each on 4 vCPUs (AMD EPYC).", "CCSD(T) in a quadruple-zeta basis, in PySCF, 6 runs (1 to 3 atoms): 4 to 10 s each on 4 vCPUs (AMD EPYC).", "ωB97X-D3(BJ) relaxations of a cation, with its vibrations, and its single points in four functionals and with spin–orbit coupling, in PySCF, 3 runs (1 to 11 atoms): 4 to 620 s each on 4 vCPUs (AMD EPYC).", "ωB97X-D3(BJ) relaxations of an anion, with its vibrations, and its single points in four functionals and with spin–orbit coupling, in PySCF, 3 runs (1 to 11 atoms): 4 to 691 s each on 4 vCPUs (AMD EPYC, Intel Xeon).", "CCSD(T) in a quadruple-zeta basis, in PySCF, 6 runs (11 atoms): 66 to 572 s each on 8 vCPUs (AMD EPYC)."]}